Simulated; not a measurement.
{"formula": "Cd2GeO4", "space_group": "Pnma", "property": "the gap and the moments in HISS, a hybrid with two range separations", "method": {"name": "a middle-range hybrid, starting from the crystal as relaxed in r²SCAN", "program": "dft", "run_in": "HISS", "in_general": "HISS has exact exchange only at middle range (Lucero et al., 2012). Spin–orbit coupling and zero-point motion are left out. Allowing for those, in our tests it usually beat HSE06 in main-group semiconductors above 1.5 eV (tetrahedral ones mostly within 0.3), copper and silver halides, and wide-gap ionic crystals, though there it stays too narrow. Narrower gaps were too wide, and transition-metal oxides' by up to 3 eV. The DFT code gives the levels and the moments, and our own scripts find the band edges among them.", "caveats": ["The authors of HISS fitted its three parameters partly to the band gaps of a small set of solids, and this crystal may have been among them."]}, "notes": ["The DFT code calculated the crystal as relaxed in r²SCAN, with no atom moved, in HISS, which has exact exchange only at middle range, on PBE: at most 36%, where two electrons are 0.8 Å apart, and none where they meet or are far apart."], "structure": {"cell": {"a": 11.179, "b": 6.597, "c": 5.22}, "sites": [["Cd", "4a", 0, 0, 0], ["Cd", "4c", 0.2197, 0.25, 0.4883], ["Ge", "4c", 0.4017, 0.25, 0.933], ["O", "4c", 0.0471, 0.25, 0.7105], ["O", "4c", 0.4038, 0.25, 0.2668], ["O", "8d", 0.1652, 0.539, 0.2801]], "relaxed_in": "r²SCAN", "starting_structure": "a measured one from the Crystallography Open Database"}, "values": {"band_gap_by_HISS_in_eV": 3.76, "excess_of_the_least_direct_gap_over_the_band_gap_by_HISS_in_eV": 0}, "notes_on_the_results": {"notes": ["Band gap (HISS): 3.76 eV, direct, at Γ. r²SCAN's own gap is 1.75 eV, and direct."]}, "run_times": {"this_calculation": ["HISS single point with band energies (28 atoms, 30 k-points, bands at 7 k-points): 4.1 min on 16 vCPUs (AMD EPYC)."]}}